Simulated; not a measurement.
{"formula": "CsFeCl4", "space_group": "Pnma", "property": "phonon spectrum", "method": {"name": "harmonic phonons by finite displacements in r²SCAN+U+rVV10", "program": "Our DFT code for the forces and phonopy 4.13 for the interpolation, with our own scripts for the force constants and sums", "known_error": "In our tests of r²SCAN, 11 of 136 crystals with a measured structure had an imaginary mode, and in 7 crystals whose lowest mode was at 20i to 73i cm⁻¹, VASP's lay within 9 cm⁻¹ of it."}, "notes": ["The force constants are from frozen waves at 8 distinct wavevectors, on a superlattice that is at least 14 Å across.", "The LO–TO splitting is from Born charges and ε∞ found by perturbation theory in our DFT code with PBEsol+U, on the crystal as relaxed in PBEsol+U, with a U of 3.5 eV on Fe, so the longitudinal modes and the highest frequency are less sure than the rest.", "The optical frequencies at Γ are without the shift of the longitudinal modes.", "The zone's boundary is listed only where a wave doubles the cell.", "The dispersion's lines are in the reciprocal axes of the conventional cell, and run from Γ up to the wave that doubles the primitive cell. A point with * is interpolated, which is least sure for the lowest branches, and can make a real mode imaginary. At ζ = 0 the longitudinal modes have their shift for that direction.", "A negative frequency is an imaginary one.", "Wavevectors q are in the reciprocal axes of the conventional cell.", "The remaining notes are on the crystal's structure and ground state.", "In our tests on five chlorides and bromides, the gap in r²SCAN with a U was up to 1.5 eV too narrow.", "r²SCAN+U+rVV10 can choose the wrong magnetic order, or give one to a crystal that really has none."], "caution": "Some of these results are doubtful; see the notes after them.", "structure": {"cell": {"a": 11.643, "b": 7.02, "c": 9.254}, "sites": [["Cs", "4c", 0.1796, 0.25, 0.173], ["Fe", "4c", 0.0726, 0.25, 0.6926], ["Cl", "4c", 0.2281, 0.25, 0.5567], ["Cl", "4c", 0.4111, 0.25, 0.9311], ["Cl", "8d", 0.0824, -0.0013, 0.8353]], "relaxed_in": "r²SCAN+U+rVV10 (U = 2.5 eV on Fe)", "starting_structure": "a measured one from the Crystallography Open Database"}, "values": {"has_imaginary_modes": true, "most_imaginary_frequency_cm-1": -12, "most_imaginary_at": "q = (0, 1/2, 1/2)", "highest_frequency_cm-1": 412, "optical_frequencies_at_gamma_cm-1": [12, 18, 20, 20, 22, 23, 25, 30, 37, 38, 41, 44, 46, 48, 48, 50, 54, 56, 59, 60, 60, 61, 62, 62, 65, 69, 70, 71, 72, 79, 80, 83, 90, 105, 107, 108, 112, 112, 116, 116, 119, 125, 127, 135, 136, 137, 140, 140, 143, 144, 146, 146, 151, 334, 335, 339, 340, 371, 372, 377, 378, 379, 380, 387, 392, 392, 393, 401, 407], "highest_longitudinal_frequency_at_gamma_cm-1": 412, "frequencies_at_zone_boundary_cm-1": {"q = (0, 1/2, 1/2)": [-12, -12, 21, 21, 29, 29, 32, 32, 35, 35, 36, 36, 40, 40, 46, 46, 48, 48, 52, 52, 59, 59, 63, 63, 66, 66, 72, 72, 76, 76, 77, 77, 85, 85, 91, 91, 104, 104, 107, 107, 117, 117, 119, 119, 131, 131, 132, 132, 135, 135, 135, 135, 144, 144, 145, 145, 335, 335, 335, 335, 375, 375, 379, 379, 380, 380, 396, 396, 396, 396, 401, 401], "q = (1/2, 0, 0)": [10, 10, 18, 18, 19, 19, 21, 21, 32, 32, 35, 35, 39, 39, 41, 41, 46, 46, 52, 52, 54, 54, 57, 57, 64, 64, 66, 66, 67, 67, 69, 69, 81, 81, 91, 91, 108, 108, 109, 109, 114, 114, 117, 117, 126, 126, 136, 136, 138, 138, 143, 143, 144, 144, 151, 151, 334, 334, 340, 340, 371, 371, 378, 378, 379, 379, 391, 391, 395, 395, 412, 412], "q = (0, 0, 1/2)": [12, 12, 14, 14, 22, 22, 25, 25, 30, 30, 34, 34, 42, 42, 46, 46, 46, 46, 51, 51, 56, 56, 58, 58, 62, 62, 63, 63, 65, 65, 73, 73, 82, 82, 88, 88, 104, 104, 112, 112, 114, 114, 117, 117, 130, 130, 133, 133, 140, 140, 143, 143, 145, 145, 148, 148, 336, 336, 338, 338, 372, 372, 379, 379, 382, 382, 389, 389, 398, 398, 405, 405], "q = (0, 1/2, 0)": [14, 14, 14, 14, 26, 26, 28, 28, 29, 29, 40, 40, 44, 44, 46, 46, 48, 48, 50, 50, 54, 54, 58, 58, 70, 70, 72, 72, 79, 79, 83, 83, 85, 85, 88, 88, 102, 102, 107, 107, 120, 120, 120, 120, 129, 129, 130, 130, 135, 135, 135, 135, 145, 145, 145, 145, 334, 334, 335, 335, 376, 376, 377, 377, 388, 388, 389, 389, 397, 397, 401, 401], "q = (1/2, 0, 1/2)": [14, 14, 14, 14, 19, 19, 24, 24, 33, 33, 37, 37, 38, 38, 41, 41, 51, 51, 52, 52, 53, 53, 57, 57, 64, 64, 64, 64, 67, 67, 72, 72, 80, 80, 86, 86, 106, 106, 109, 109, 114, 114, 115, 115, 131, 131, 133, 133, 140, 140, 142, 142, 147, 147, 148, 148, 336, 336, 338, 338, 372, 372, 379, 379, 384, 384, 387, 387, 395, 395, 410, 410], "q = (1/2, 1/2, 0)": [14, 14, 14, 14, 30, 30, 30, 30, 35, 35, 35, 35, 40, 40, 40, 40, 48, 48, 48, 48, 62, 62, 62, 62, 72, 72, 72, 72, 78, 78, 78, 78, 87, 87, 87, 87, 105, 105, 105, 105, 119, 119, 119, 119, 130, 130, 130, 130, 135, 135, 135, 135, 145, 145, 145, 145, 335, 335, 335, 335, 377, 377, 377, 377, 386, 386, 386, 386, 400, 400, 400, 400], "q = (1/2, 1/2, 1/2)": [18, 18, 18, 18, 29, 29, 29, 29, 39, 39, 39, 39, 43, 43, 43, 43, 47, 47, 47, 47, 58, 58, 58, 58, 68, 68, 68, 68, 80, 80, 80, 80, 88, 88, 88, 88, 106, 106, 106, 106, 119, 119, 119, 119, 131, 131, 131, 131, 134, 134, 134, 134, 145, 145, 145, 145, 335, 335, 335, 335, 376, 376, 376, 376, 388, 388, 388, 388, 400, 400, 400, 400]}, "dispersion_cm-1": {"(ζ, 0, 0)": {"ζ = 0": [0, 0, 0, 12, 20, 20, 22, 23, 25, 25, 30, 37, 38, 41, 44, 46, 48, 48, 49, 54, 56, 59, 60, 60, 61, 62, 62, 65, 69, 70, 71, 72, 79, 80, 90, 90, 105, 107, 108, 112, 113, 116, 116, 119, 125, 127, 135, 136, 137, 140, 140, 143, 144, 146, 151, 151, 334, 335, 339, 340, 371, 372, 377, 378, 379, 380, 388, 392, 393, 401, 407, 412], "ζ = 1/4*": [4, 11, 14, 15, 16, 21, 21, 24, 26, 27, 33, 36, 38, 39, 43, 44, 46, 49, 51, 54, 56, 56, 57, 59, 61, 64, 64, 66, 68, 69, 69, 71, 77, 86, 87, 93, 106, 108, 108, 112, 113, 116, 116, 118, 125, 127, 135, 137, 137, 139, 141, 143, 144, 145, 151, 151, 334, 335, 339, 340, 371, 372, 377, 378, 379, 380, 389, 392, 393, 398, 410, 412], "ζ = 1/2": [10, 10, 18, 18, 19, 19, 21, 21, 32, 32, 35, 35, 39, 39, 41, 41, 46, 46, 52, 52, 54, 54, 57, 57, 64, 64, 66, 66, 67, 67, 69, 69, 81, 81, 91, 91, 108, 108, 109, 109, 114, 114, 117, 117, 126, 126, 136, 136, 138, 138, 143, 143, 144, 144, 151, 151, 334, 334, 340, 340, 371, 371, 378, 378, 379, 379, 391, 391, 395, 395, 412, 412]}, "(0, ζ, 0)": {"ζ = 0": [0, 0, 0, 18, 20, 20, 22, 23, 25, 25, 30, 37, 38, 41, 44, 46, 48, 48, 49, 54, 59, 60, 60, 61, 62, 62, 62, 65, 69, 70, 72, 76, 79, 80, 83, 90, 105, 107, 108, 112, 113, 116, 116, 119, 125, 131, 135, 136, 137, 140, 140, 143, 144, 146, 146, 151, 334, 335, 339, 340, 371, 377, 378, 379, 380, 387, 392, 392, 393, 394, 401, 407], "ζ = 1/4*": [11, 12, 16, 16, 16, 23, 24, 27, 28, 35, 36, 39, 40, 44, 45, 45, 46, 47, 50, 53, 55, 57, 59, 61, 66, 68, 69, 70, 75, 75, 76, 78, 80, 82, 82, 85, 103, 105, 108, 110, 117, 118, 119, 120, 127, 131, 133, 133, 136, 137, 138, 138, 144, 144, 146, 149, 334, 335, 337, 338, 374, 377, 378, 378, 383, 389, 390, 393, 394, 396, 398, 405], "ζ = 1/2": [14, 14, 14, 14, 26, 26, 28, 28, 29, 29, 40, 40, 44, 44, 46, 46, 48, 48, 50, 50, 54, 54, 58, 58, 70, 70, 72, 72, 79, 79, 83, 83, 85, 85, 88, 88, 102, 102, 107, 107, 120, 120, 120, 120, 129, 129, 130, 130, 135, 135, 135, 135, 145, 145, 145, 145, 334, 334, 335, 335, 376, 376, 377, 377, 388, 388, 389, 389, 397, 397, 401, 401]}, "(0, 0, ζ)": {"ζ = 0": [0, 0, 0, 12, 18, 20, 20, 22, 25, 28, 30, 37, 38, 41, 44, 46, 48, 48, 49, 54, 56, 59, 60, 60, 61, 62, 62, 69, 70, 71, 72, 73, 80, 82, 83, 90, 106, 107, 108, 112, 112, 116, 116, 119, 125, 127, 135, 137, 137, 140, 140, 143, 144, 146, 148, 151, 334, 335, 339, 340, 371, 372, 378, 379, 380, 387, 392, 392, 393, 398, 401, 409], "ζ = 1/4*": [8, 9, 17, 17, 18, 19, 21, 23, 24, 31, 31, 38, 39, 41, 44, 44, 46, 49, 50, 53, 56, 56, 57, 60, 62, 63, 63, 66, 68, 69, 70, 74, 81, 82, 84, 90, 105, 106, 110, 113, 114, 114, 116, 119, 126, 130, 135, 135, 139, 140, 141, 143, 144, 145, 148, 150, 335, 336, 338, 340, 371, 372, 379, 379, 380, 386, 390, 391, 396, 399, 403, 408], "ζ = 1/2": [12, 12, 14, 14, 22, 22, 25, 25, 30, 30, 34, 34, 42, 42, 46, 46, 46, 46, 51, 51, 56, 56, 58, 58, 62, 62, 63, 63, 65, 65, 73, 73, 82, 82, 88, 88, 104, 104, 112, 112, 114, 114, 117, 117, 130, 130, 133, 133, 140, 140, 143, 143, 145, 145, 148, 148, 336, 336, 338, 338, 372, 372, 379, 379, 382, 382, 389, 389, 398, 398, 405, 405]}}, "density_of_states": {"bin_width_cm-1": 25, "percent_of_modes": [8, 18, 16, 8, 11, 16, 0, 0, 0, 0, 0, 0, 0, 6, 2, 12, 3], "percent_imaginary": 0.4}, "mean_frequency_cm-1": null, "zero_point_energy_meV_per_atom": null, "vibrational_entropy_J_per_K_mol_atoms": null, "isochoric_heat_capacity_J_per_K_mol_atoms": null}, "ground_state": {"method": "r²SCAN+U+rVV10", "program": "our DFT code", "energy_above_hull_meV_per_atom": 9, "magnetic_order": "antiferromagnetic"}, "notes_on_the_results": {"notes": ["There are imaginary modes at 1 of the 8 wavevectors that were calculated. The lowest calculated mode is 12i cm⁻¹ at q = (0, 1/2, 1/2). It has 73% of its kinetic energy on Cl and 19% on Cs. Cl moves furthest. So the crystal would probably distort at 0 K, unless zero-point motion prevents it. Heat can make such a structure stable, which harmonic phonons can't show.", "The sums over the modes don't count as values, since they need every mode to be real. With every imaginary mode, which is 0.4% of all, taken as a real one of the same size, the sums over the zone give a mean frequency of 144 cm⁻¹, a zero-point energy of 26.7 meV per atom, and at 298 K an entropy of 45.4 and a heat capacity of 23.4 J/(K·mol of atoms). The lowest gap in the spectrum runs from 93 to 102 cm⁻¹.", "The forces are those of its calculated antiferromagnetic order at 0 K."]}, "run_times": {"this_property": ["Our DFT code, r²SCAN+U+rVV10 single point, 93 runs (spin-polarised): from 30 s (24 atoms, 32 k-points) to 98 s (48 atoms, 16 k-points) on 16 vCPUs (AMD EPYC), summing to 93 min.", "Our DFT code, PBEsol+U single point (24 atoms, 18 k-points, spin-polarised): 41 s on 4 vCPUs (AMD EPYC).", "Our DFT code, PBEsol+U single point (24 atoms, 48 k-points, spin-polarised): 23 s on 16 vCPUs (AMD EPYC).", "Our DFT code, PBEsol+U relaxation (24 atoms, 18 k-points, spin-polarised, 9 steps): 38 s on 16 vCPUs (AMD EPYC).", "Our DFT code, PBEsol+U single point with band energies, 2 runs (24 atoms, 48 k-points, spin-polarised): 26 s (bands at 8 k-points) and 54 s (bands at 47 k-points) on 16 vCPUs (AMD EPYC).", "Our DFT code, PBEsol+U DFPT permittivity and Born charges with their ground state (24 atoms, 24 k-points, further k-points of its own for the field's response, spin-polarised): 89 s on 16 vCPUs (AMD EPYC).", "phonopy, phonon spectrum and thermal properties from given force constants (24 atoms): 5 s on 4 vCPUs (AMD EPYC).", "phonopy, phonon density of states from given force constants (24 atoms): 2 s on 4 vCPUs (AMD EPYC).", "phonopy, phonon dispersion from given force constants (24 atoms): 2 s on 4 vCPUs (AMD EPYC).", "Together these used 26 vCPU-hours."]}}